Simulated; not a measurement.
{"formula": "HfTi2Ni4Sb4", "space_group": "I-42m", "property": "lattice thermal conductivity", "of": {"temperature_K": 600}, "method": {"name": "the phonons' Boltzmann equation with three-phonon, four-phonon and isotope scattering, and wave-like tunnelling between branches, on forces from r²SCAN", "program": "The DFT code, phono3py 4.13 and FourPhonon 1.3, with our own scripts for the force constants", "known_error": "In our test of r²SCAN near 300 K on 44 crystals that are bonded in three dimensions, it lay typically 13% above single crystals' measured values and 50% above polycrystals', and one in ten was off by a factor of 2."}, "notes": ["Hf and Ti are ordered here on sites with like surroundings, over which a real sample may mix them at random. The conductivity is the ordered model's. Scattering by disorder is left out, so the disordered alloy's may be several times lower, above all where it mixes unlike masses.", "The conductivity is a mean over directions, for the perfect lattice as it is at 0 K, whether or not that survives to this temperature.", "The force constants were fitted to the forces in 126 randomly displaced supercells, with Born charges found by perturbation theory with r²SCAN.", "The strongest bonds set the cubic forces' share, which says little of a loosely held atom.", "The carriers' medians are weighted by the heat that each mode carries, and that of the free path needn't be the product of the other two. These medians follow whichever modes still carry the heat, so more scattering can raise them.", "Branches are counted from the lowest at each wavevector.", "The phonons' mesh has 810 wavevectors, and a listed mode's share of the heat is that of all its equivalent wavevectors together. The modes nearest Γ also stand for the longer waves that the mesh misses, so their shares, and those of the lowest frequencies, depend on the mesh.", "Tunnelling between branches is in the conductivity, and is left out of the shares of the heat and of the medians.", "An element's sites are numbered in the order in which the structure lists them.", "Wavevectors q are in the reciprocal axes of the conventional cell.", "The values leave out spin–orbit coupling."], "caution": "The crystal's structure or ground state is in some doubt; see the notes after the results.", "structure": {"cell": {"a": 5.94, "c": 11.722}, "sites": [["Hf", "2a", 0, 0, 0], ["Ti", "4d", 0, 0.5, 0.25], ["Ni", "8i", 0.2403, 0.2403, 0.1323], ["Sb", "4c", 0, 0.5, 0], ["Sb", "4e", 0, 0, 0.263]], "relaxed_in": "r²SCAN", "starting_structure": "a calculated one from the Open Quantum Materials Database"}, "values": {"conductivity_W_per_m_K": 4.3, "conductivity_by_axis_W_per_m_K": {"a": 4.3, "b": 4.3, "c": 4.3}, "isotopically_pure_conductivity_W_per_m_K": 4.4, "conductivity_in_100_nm_grains_W_per_m_K": 2.9, "conductivity_by_axis_within_one_100_nm_grain_W_per_m_K": {"a": 2.9, "b": 2.9, "c": 2.8}, "frequency_below_which_heat_is_carried_in_100_nm_grains_cm-1": {"50%": 64, "90%": 140}, "percent_of_heat_by_the_lowest_three_branches_in_100_nm_grains": 78, "lattice_thermal_diffusivity_mm2_per_s": 2.0, "isochoric_heat_capacity_MJ_per_m3_K": 2.16, "heat_carriers": {"median_free_path_nm": 43, "median_speed_km_per_s": 2.7, "median_lifetime_ps": 13, "percent_of_heat_capacity_that_carries_half_the_heat": 0.85}, "frequency_below_which_heat_is_carried_cm-1": {"50%": 53, "90%": 122}, "percent_of_heat_by_frequency_cm-1": {"0 to 20": 7, "20 to 40": 22, "40 to 60": 28, "60 to 80": 23, "80 to 100": 8, "100 to 120": 3, "120 to 140": 4, "140 to 160": 2, "over 160": 4}, "percent_of_heat_by_branch": {"1": 26, "2": 28, "3": 32, "4": 2, "5": 1, "6": 1, "7 to 33": 11}, "modes_that_carry_the_most_heat": [{"branch": 3, "at": "q = (1/9, 0, 1/5)", "equivalent_wavevectors": 8, "frequency_cm-1": 43, "speed_km_per_s": 4.9, "lifetime_ps": 25, "percent_of_heat": 4.4}, {"branch": 3, "at": "q = (1/9, 0, 0)", "equivalent_wavevectors": 4, "frequency_cm-1": 32, "speed_km_per_s": 5.1, "lifetime_ps": 35, "percent_of_heat": 4.1}, {"branch": 3, "at": "q = (1/9, 1/9, 1/5)", "equivalent_wavevectors": 8, "frequency_cm-1": 53, "speed_km_per_s": 4.8, "lifetime_ps": 19, "percent_of_heat": 3.0}, {"branch": 3, "at": "q = (0, 0, 1/5)", "equivalent_wavevectors": 2, "frequency_cm-1": 28, "speed_km_per_s": 4.9, "lifetime_ps": 60, "percent_of_heat": 2.9}, {"branch": 2, "at": "q = (1/9, 0, 1/5)", "equivalent_wavevectors": 8, "frequency_cm-1": 25, "speed_km_per_s": 2.9, "lifetime_ps": 43, "percent_of_heat": 2.7}, {"branch": 3, "at": "q = (1/9, 1/9, 0)", "equivalent_wavevectors": 4, "frequency_cm-1": 46, "speed_km_per_s": 4.9, "lifetime_ps": 26, "percent_of_heat": 2.4}, {"branch": 1, "at": "q = (1/9, 0, 0)", "equivalent_wavevectors": 4, "frequency_cm-1": 18, "speed_km_per_s": 2.8, "lifetime_ps": 64, "percent_of_heat": 2.4}, {"branch": 1, "at": "q = (1/9, 0, 1/5)", "equivalent_wavevectors": 8, "frequency_cm-1": 24, "speed_km_per_s": 2.8, "lifetime_ps": 36, "percent_of_heat": 2.1}], "heat_capacity_weighted_anharmonic_linewidth_percent_of_frequency": 1.2, "cubic_forces_at_classical_thermal_displacements_percent_of_harmonic": 19, "four_phonon_percent_of_heat_carrying_phonons_scattering": 4, "tunnelling_percent_of_conductivity": 4}, "ground_state": {"method": "r²SCAN", "program": "dft", "energy_above_hull_meV_per_atom": 6, "magnetic_order": "none"}, "notes_on_the_results": {"notes": ["The conductivity would be 5% higher without four-phonon scattering, and unchanged in the relaxation-time approximation.", "Our own correction for the longest sound waves, which phono3py's mesh samples poorly, gives 12% of the conductivity.", "The grains' walls are taken to scatter every phonon. The conductivity in grains includes 0.16 W/(m K) of tunnelling, which was calculated again with the walls' scattering added to the modes' widths. The values by axis within one grain include tunnelling.", "Tunnelling isn't calculated again for the mean values without four-phonon scattering and with one isotope of each element, but is held at 0.16 W/(m K).", "By the fitted force constants, the lowest optical mode at Γ is 103 cm⁻¹, moving the atoms mostly perpendicular to c, with 77% of its kinetic energy on Sb (74% on Sb1) and 18% on Hf; and the lowest mode of the waves that double the cell, at q = (1/2, 0, 1/2), is 70 cm⁻¹, with 53% of its kinetic energy on Sb (27% on Sb1 and 27% on Sb2), 24% on Hf and 19% on Ni. A mode can be low because its atoms are heavy, so these shares needn't show which atom is held most loosely.", "A separate calculation of its harmonic spectrum, by frozen waves, found no imaginary mode at its own wavevectors.", "The remaining notes are on the crystal's structure and ground state.", "Without spin–orbit coupling, a narrow gap in r²SCAN of a compound of Sb, Te, Hg or Tl can be too wide as well as too narrow."]}, "run_times": {"this_property": ["Drawing of randomly displaced supercells: 1 s on 4 vCPUs (AMD EPYC).", "r²SCAN single point, 104 runs: from 13 s (44 atoms, 2×2×2 k-mesh) to 48 s (55 atoms, 16 k-points) on 16 vCPUs (AMD EPYC), summing to 40 min.", "r²SCAN single point, 26 runs (33 atoms): from 34 s (9 k-points) to 49 s (12 k-points) on 4 vCPUs (AMD EPYC), summing to 18 min.", "r²SCAN DFPT permittivity and Born charges with their ground state (11 atoms, 147 k-points, further k-points of its own for the field's response): 21 s on 16 vCPUs (AMD EPYC).", "phono3py and FourPhonon, phonon Boltzmann transport with three-phonon scattering and randomly sampled four-phonon processes, after a fit of force constants to given forces (11 atoms, 810 three-phonon q-points): 3.2 min on 16 vCPUs (Intel Xeon).", "Together these used 13 vCPU-hours."]}}